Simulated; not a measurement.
{"material": "amorphous Ge₅₀Sb₁₅Sn₅Te₃₀", "nominal_atomic_percent": {"Ge": 50.0, "Sb": 15.0, "Sn": 5.0, "Te": 30.0}, "how_its_cells_were_made": "A learned potential (a NEP) cooled 6 melts of about 100 atoms (starting temperature 1200 K) at 0.7 K/ps, under 0.3 GPa, and another, PET-MAD, annealed them. VASP, in r²SCAN+rVV10 without spin, then relaxed each glass's atoms and volume at 0 K. The melts were cooled under a load, which was chosen to bring six trial glasses near their measured densities. So fast a quench leaves more disorder than a real glass has, and the composition may really crystallise or unmix.", "cell": "Number 6 of 6. One cell's values scatter about the glass's.", "atoms_in_the_cell": {"Ge": 52, "Sb": 16, "Sn": 5, "Te": 31}, "structure": {"method": "A learned potential's quench, last relaxed in r²SCAN+rVV10 by our DFT code.", "cubic_cell_side_angstrom": 14.415, "positions_angstrom": {"Ge": [[2.74, 3.58, 2.2], [2.91, 1.17, 2.57], [4.25, 7.61, 0.07], [5.13, 5.07, 5.11], [14.23, 13.7, 1.31], [0.62, 5.97, 13.3], [11.95, 8.74, 6.55], [6.15, 3.0, 5.91], [4.76, 13.67, 7.57], [3.33, 7.75, 10.75], [1.04, 9.63, 14.23], [7.67, 5.98, 13.68], [0.68, 10.75, 9.8], [6.56, 7.47, 8.05], [6.48, 11.17, 10.36], [11.62, 10.56, 0.63], [2.97, 6.41, 12.76], [9.81, 7.24, 13.28], [14.08, 11.24, 1.21], [13.25, 4.81, 6.84], [10.23, 12.54, 8.51], [4.97, 9.89, 13.88], [5.24, 0.32, 2.71], [12.04, 11.05, 7.61], [13.51, 0.2, 10.84], [4.22, 4.33, 12.66], [1.93, 0.31, 4.66], [6.3, 5.34, 11.71], [4.63, 2.88, 9.27], [6.88, 1.27, 4.35], [5.21, 0.64, 12.83], [2.86, 4.41, 4.5], [13.35, 1.69, 12.75], [9.99, 3.8, 11.03], [6.53, 9.38, 12.06], [11.04, 1.76, 4.39], [7.8, 0.7, 9.89], [1.19, 2.37, 13.47], [12.18, 3.77, 12.26], [5.93, 6.1, 1.1], [11.28, 13.45, 10.56], [5.9, 7.52, 10.5], [7.75, 9.02, 1.16], [6.3, 6.59, 3.54], [8.98, 0.12, 7.74], [8.03, 3.64, 7.36], [14.24, 13.5, 3.79], [9.95, 2.19, 6.79], [4.54, 1.69, 7.17], [1.81, 0.46, 0.52], [4.65, 4.02, 0.68], [4.56, 6.52, 6.99]], "Sb": [[8.79, 10.41, 9.28], [0.83, 1.46, 9.15], [8.91, 9.8, 13.16], [3.29, 2.13, 11.53], [7.0, 9.92, 7.02], [0.79, 10.95, 3.68], [5.65, 13.71, 10.47], [13.09, 0.48, 7.49], [2.17, 2.48, 6.29], [12.08, 0.42, 0.26], [11.47, 5.08, 0.08], [9.94, 12.72, 1.57], [7.16, 3.36, 9.9], [0.38, 4.04, 1.01], [12.23, 2.73, 1.96], [5.62, 12.27, 1.51]], "Sn": [[12.79, 6.89, 9.22], [8.97, 6.79, 4.27], [3.0, 8.58, 6.14], [13.57, 6.84, 2.87], [11.9, 11.7, 12.52]], "Te": [[8.83, 2.08, 2.88], [5.14, 8.85, 4.04], [1.32, 7.99, 8.99], [0.19, 12.63, 12.11], [1.15, 6.35, 5.11], [12.42, 9.85, 10.08], [3.28, 5.09, 8.8], [10.11, 7.89, 1.79], [10.08, 6.5, 10.63], [9.56, 9.34, 5.48], [4.53, 10.47, 8.64], [13.55, 8.13, 13.25], [11.59, 5.35, 4.65], [3.49, 13.27, 13.77], [3.74, 12.88, 5.12], [14.22, 4.87, 10.99], [2.48, 13.61, 9.14], [8.76, 6.14, 7.23], [2.23, 8.21, 1.67], [9.61, 0.61, 11.76], [0.02, 12.11, 7.44], [7.67, 13.06, 14.07], [11.67, 3.08, 8.6], [12.74, 9.59, 4.05], [11.67, 13.46, 4.55], [9.07, 3.71, 13.87], [2.86, 10.08, 12.17], [7.98, 11.1, 2.92], [7.59, 13.55, 5.76], [6.24, 1.94, 0.69], [13.63, 2.52, 5.41]]}}, "density": {"method": "The volume that VASP's r²SCAN+rVV10 gave after the learned potential's quench.", "known_error": "It was about 4% under the measured density in 32 chalcogenide glasses and films.", "g_per_cm3": 5.7}, "thermal_conductivity": {"method": "Calculated by the harmonic theory of Allen and Feldman, in r²SCAN+rVV10 without spin, by our plane-wave PAW DFT code. That relaxed the cell's atoms again at its volume, to 0.003 eV/Å, and found its force constants by perturbation theory, at 300 eV and Γ. They were interpolated to 4×4×4 wavevectors. The long-ranged forces of the Born charges are left out in this cell, where the filled and empty levels at that k-point, which may be a defect's, lie within 0.5 eV, and the levels there are smeared by 0.05 eV. A mode's diffusivity sums its couplings to the others by the heat flux, and we gave that sum's delta function a Gaussian's standard deviation of 0.35 meV, which is four spacings of the lower half of the modes. The modes have Bose–Einstein statistics, and the structure is frozen at every temperature. Anharmonicity, the long free paths of sound waves, any electrons' heat and a film's interfaces are left out.", "known_error": "It usually reads low, and it failed its check on changes. For about 35 chalcogenide glasses and films at room temperature, it gave a median of about 0.75 of the measured value, and 0.6 to 1.15 for eight in ten. Most bulk selenides read about 0.7, as did Ge₂Sb₂Te₅, the best-measured film, while one laboratory's films and two Te-rich glasses mostly read high. It followed the changes among bulk Ge–Ga–Se glasses, but among like tellurides it did worse than assuming none. Other temperatures are unchecked, and many such glasses soften or crystallise below 600 K.", "at_300_k_w_per_m_k": 0.189, "along_x_y_and_z_at_300_k_w_per_m_k": [0.182, 0.183, 0.203], "by_temperature_w_per_m_k": {"100 K": 0.173, "150 K": 0.183, "200 K": 0.186, "250 K": 0.188, "300 K": 0.189, "400 K": 0.19, "500 K": 0.191, "600 K": 0.191}}, "run_times": ["r²SCAN+rVV10 relaxation, perturbation theory and Allen–Feldman sums in our DFT code (104 atoms): 1,002 s on 16 vCPUs (AMD EPYC)."]}